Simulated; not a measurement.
{"material": "amorphous Ho₀.₉Ca₀.₁O₁.₄₅ on GaN", "family": "amorphous insulators on GaN and silicon carbide", "design": {"channel": "GaN", "host": "Ho", "guest": "Ca", "share": 0.1, "nitrogen": 0}, "what": "one periodic stack of amorphous Ho₀.₉Ca₀.₁O₁.₄₅ and GaN(0001), with two interfaces", "formula": "Ca4Ga120Ho38H18N120O70", "method": "Quenched from the melt with the learned potential PET-MAD, and partly relaxed in r²SCAN (our DFT code) with the channel's inner planes held. The barriers use this stack's line-up, HSE06 edges for the channel, and dielectric-dependent PBE0 edges for the vibrating glass. The channel is two mirrored halves, whose backs are capped with hydrogen and face each other across a gap.", "check_against_measurements": {"summary": "Barriers for holes were compared with 18 photoemission values from three groups, mostly of simple oxides on GaN. A change of insulator within one group's values was 0.63 eV off, against 1.03 eV for predicting no change, but among the metal oxides alone it was hardly better than predicting no change. Barriers for electrons failed the same check (1.6 eV off, no better than no change), and oxynitrides, the interface's own dipole and the other properties are unchecked.", "properties": {"barrier for holes": {"bar": "missed, with an error in a change of 0.63 eV, where 0.5 was allowed and predicting no change gives 1.03", "least_change_taken_as_resolved": "0.65 eV"}}, "failed": {"barrier for electrons": "an error in a change of 1.63 eV, against a bar of 0.50 and 1.60 for predicting no change"}}, "known_limit": "Against 12 measured cases on GaN and SiC, ten of this method's conduction edges were within about 0.8 eV, as often high as low. MgO's was about 3 eV too low, and that of an oxide of Al and Ti 1.5 eV too high. So a change in the barrier for electrons between insulators was no better than predicting none. Where our DFT code holds a lanthanide's 4f shell in the core, it uses pslibrary's PAW files with an added f projector. That projector was set by agreement with VASP, so a repeat in VASP isn't wholly independent.", "caveats": ["The learned potential treated Ho as Y. DFT has Ho with its 4f shell in the core, so the edges leave out any 4f levels.", "By our own rule, a cell is partly crystallised if its cations' strongest Bragg peak is over half a perfect crystal's. Glassy ones have 0.15 to 0.4 of it, and some lie between.", "The hybrid's gaps of these glasses can miss those of real films by about 2 eV either way. Silica's is 9.9 eV against a measured 8.9 (Afanas'ev and Stesmans, 2000), and MgO's barriers on GaN are 2.3 eV for holes and 0.1 for electrons, against a measured 1.2 and 2.8 (Supardan and colleagues, 2019)."], "quench_ps": 13.8, "partly_crystallised": false, "strongest_bragg_peak_of_the_cations": 0.253, "barriers_ev": {"electrons": 0.961, "holes": 1.342}, "r2scan_gap_at_one_k_point_ev": 2.256, "largest_force_left_ev_angstrom": 0.436, "structure_from_learned_potential": {"lattice_angstrom": [[9.567, 5.524, 0.0], [-9.567, 5.524, 0.0], [0.0, 0.0, 47.714]], "sites_fractional": [["Ga", 0.0138, 0.5052, 0.5892], ["Ga", 0.1748, 0.8363, 0.5908], ["Ga", 0.0066, 0.0068, 0.5896], ["Ga", 0.1791, 0.3436, 0.59], ["Ga", 0.3565, 0.6761, 0.5858], ["Ga", 0.3365, 0.1662, 0.5911], ["Ga", 0.5048, 0.4967, 0.5881], ["Ga", 0.6799, 0.8488, 0.5871], ["Ga", 0.5065, 0.0052, 0.5879], ["Ga", 0.6726, 0.3354, 0.5808], ["Ga", 0.839, 0.6707, 0.5923], ["Ga", 0.8451, 0.1763, 0.5869], ["N", 0.1808, 0.6739, 0.5756], ["N", 0.3368, 0.0028, 0.5754], ["N", 0.1749, 0.1732, 0.5761], ["N", 0.3431, 0.5019, 0.5737], ["N", 0.514, 0.8463, 0.5727], ["N", 0.5025, 0.33, 0.5743], ["N", 0.673, 0.6704, 0.5764], ["N", 0.8465, 0.0105, 0.5733], ["N", 0.6741, 0.1704, 0.5734], ["N", 0.8418, 0.5054, 0.5763], ["N", 0.0052, 0.8353, 0.5769], ["N", 0.0135, 0.3424, 0.5742], ["Ga", 0.1689, 0.6686, 0.5344], ["Ga", 0.333, 0.0002, 0.5345], ["Ga", 0.1675, 0.1676, 0.5348], ["Ga", 0.3335, 0.4992, 0.5334], ["Ga", 0.5019, 0.8352, 0.5328], ["Ga", 0.4977, 0.3321, 0.533], ["Ga", 0.6678, 0.6672, 0.5347], ["Ga", 0.8355, 0.0012, 0.5333], ["Ga", 0.6672, 0.1649, 0.5326], ["Ga", 0.8368, 0.5034, 0.5337], ["Ga", 0.0009, 0.834, 0.5351], ["Ga", 0.0026, 0.3348, 0.5338], ["N", 0.0, 0.5, 0.5202], ["N", 0.1667, 0.8333, 0.5202], ["N", 0.0, 0.0, 0.5202], ["N", 0.1667, 0.3333, 0.5202], ["N", 0.3333, 0.6667, 0.5202], ["N", 0.3333, 0.1667, 0.5202], ["N", 0.5, 0.5, 0.5202], ["N", 0.6667, 0.8333, 0.5202], ["N", 0.5, 0.0, 0.5202], ["N", 0.6667, 0.3333, 0.5202], ["N", 0.8333, 0.6667, 0.5202], ["N", 0.8333, 0.1667, 0.5202], ["Ga", 0.0, 0.5, 0.4792], ["Ga", 0.1667, 0.8333, 0.4792], ["Ga", 0.0, 0.0, 0.4792], ["Ga", 0.1667, 0.3333, 0.4792], ["Ga", 0.3333, 0.6667, 0.4792], ["Ga", 0.3333, 0.1667, 0.4792], ["Ga", 0.5, 0.5, 0.4792], ["Ga", 0.6667, 0.8333, 0.4792], ["Ga", 0.5, 0.0, 0.4792], ["Ga", 0.6667, 0.3333, 0.4792], ["Ga", 0.8333, 0.6667, 0.4792], ["Ga", 0.8333, 0.1667, 0.4792], ["N", 0.1667, 0.6667, 0.4658], ["N", 0.3333, 1.0, 0.4658], ["N", 0.1667, 0.1667, 0.4658], ["N", 0.3333, 0.5, 0.4658], ["N", 0.5, 0.8333, 0.4658], ["N", 0.5, 0.3333, 0.4658], ["N", 0.6667, 0.6667, 0.4658], ["N", 0.8333, 1.0, 0.4658], ["N", 0.6667, 0.1667, 0.4658], ["N", 0.8333, 0.5, 0.4658], ["N", 0.0, 0.8333, 0.4658], ["N", 1.0, 0.3333, 0.4658], ["Ga", 0.1667, 0.6667, 0.4247], ["Ga", 0.3333, 1.0, 0.4247], ["Ga", 0.1667, 0.1667, 0.4247], ["Ga", 0.3333, 0.5, 0.4247], ["Ga", 0.5, 0.8333, 0.4247], ["Ga", 0.5, 0.3333, 0.4247], ["Ga", 0.6667, 0.6667, 0.4247], ["Ga", 0.8333, 1.0, 0.4247], ["Ga", 0.6667, 0.1667, 0.4247], ["Ga", 0.8333, 0.5, 0.4247], ["Ga", 0.0, 0.8333, 0.4247], ["Ga", 1.0, 0.3333, 0.4247], ["N", 0.0, 0.5, 0.4113], ["N", 0.1667, 0.8333, 0.4113], ["N", 0.0, 0.0, 0.4113], ["N", 0.1667, 0.3333, 0.4113], ["N", 0.3333, 0.6667, 0.4113], ["N", 0.3333, 0.1667, 0.4113], ["N", 0.5, 0.5, 0.4113], ["N", 0.6667, 0.8333, 0.4113], ["N", 0.5, 0.0, 0.4113], ["N", 0.6667, 0.3333, 0.4113], ["N", 0.8333, 0.6667, 0.4113], ["N", 0.8333, 0.1667, 0.4113], ["Ga", 0.0, 0.5, 0.3703], ["Ga", 0.1667, 0.8333, 0.3703], ["Ga", 0.0, 0.0, 0.3703], ["Ga", 0.1667, 0.3333, 0.3703], ["Ga", 0.3333, 0.6667, 0.3703], ["Ga", 0.3333, 0.1667, 0.3703], ["Ga", 0.5, 0.5, 0.3703], ["Ga", 0.6667, 0.8333, 0.3703], ["Ga", 0.5, 0.0, 0.3703], ["Ga", 0.6667, 0.3333, 0.3703], ["Ga", 0.8333, 0.6667, 0.3703], ["Ga", 0.8333, 0.1667, 0.3703], ["N", 0.1667, 0.6667, 0.3569], ["N", 0.3333, 1.0, 0.3569], ["N", 0.1667, 0.1667, 0.3569], ["N", 0.3333, 0.5, 0.3569], ["N", 0.5, 0.8333, 0.3569], ["N", 0.5, 0.3333, 0.3569], ["N", 0.6667, 0.6667, 0.3569], ["N", 0.8333, 1.0, 0.3569], ["N", 0.6667, 0.1667, 0.3569], ["N", 0.8333, 0.5, 0.3569], ["N", 0.0, 0.8333, 0.3569], ["N", 1.0, 0.3333, 0.3569], ["H", 0.3333, 1.0, 0.3355], ["H", 0.1667, 0.1667, 0.3355], ["H", 0.3333, 0.5, 0.3355], ["H", 0.5, 0.8333, 0.3355], ["H", 0.6667, 0.6667, 0.3355], ["H", 0.6667, 0.1667, 0.3355], ["H", 0.8333, 0.5, 0.3355], ["H", 0.0, 0.8333, 0.3355], ["H", 1.0, 0.3333, 0.3355], ["Ga", 0.9912, 0.4883, 0.9993], ["Ga", 0.1665, 0.8299, 0.0012], ["Ga", 0.9957, 0.9984, 0.009], ["Ga", 0.166, 0.3303, 0.9975], ["Ga", 0.3291, 0.6623, 0.0007], ["Ga", 0.3193, 0.1522, 0.9985], ["Ga", 0.4939, 0.4965, 0.9982], ["Ga", 0.6621, 0.8277, 0.0006], ["Ga", 0.4962, 0.9995, 0.0005], ["Ga", 0.6526, 0.3326, 0.9992], ["Ga", 0.834, 0.669, 0.9998], ["Ga", 0.8282, 0.1648, 0.9988], ["N", 0.1586, 0.6589, 0.0136], ["N", 0.3295, 0.996, 0.0143], ["N", 0.1626, 0.1651, 0.0143], ["N", 0.3292, 0.4957, 0.013], ["N", 0.4975, 0.8319, 0.0138], ["N", 0.4842, 0.3258, 0.0132], ["N", 0.6629, 0.661, 0.0133], ["N", 0.8271, 0.9973, 0.0137], ["N", 0.6642, 0.1692, 0.013], ["N", 0.827, 0.4975, 0.0121], ["N", 0.0001, 0.8328, 0.0149], ["N", 0.9979, 0.3261, 0.0132], ["Ga", 0.1656, 0.665, 0.0543], ["Ga", 0.3334, 0.0003, 0.0546], ["Ga", 0.1693, 0.1695, 0.0552], ["Ga", 0.3332, 0.4992, 0.0538], ["Ga", 0.4992, 0.8332, 0.0544], ["Ga", 0.498, 0.3327, 0.0538], ["Ga", 0.6657, 0.6651, 0.0541], ["Ga", 0.8303, 0.0002, 0.0553], ["Ga", 0.6665, 0.1676, 0.0539], ["Ga", 0.8326, 0.4992, 0.0536], ["Ga", 0.0002, 0.8312, 0.0558], ["Ga", 0.0004, 0.3325, 0.0538], ["N", 0.0, 0.5, 0.0678], ["N", 0.1667, 0.8333, 0.0678], ["N", 0.0, 0.0, 0.0678], ["N", 0.1667, 0.3333, 0.0678], ["N", 0.3333, 0.6667, 0.0678], ["N", 0.3333, 0.1667, 0.0678], ["N", 0.5, 0.5, 0.0678], ["N", 0.6667, 0.8333, 0.0678], ["N", 0.5, 0.0, 0.0678], ["N", 0.6667, 0.3333, 0.0678], ["N", 0.8333, 0.6667, 0.0678], ["N", 0.8333, 0.1667, 0.0678], ["Ga", 0.0, 0.5, 0.1089], ["Ga", 0.1667, 0.8333, 0.1089], ["Ga", 0.0, 0.0, 0.1089], ["Ga", 0.1667, 0.3333, 0.1089], ["Ga", 0.3333, 0.6667, 0.1089], ["Ga", 0.3333, 0.1667, 0.1089], ["Ga", 0.5, 0.5, 0.1089], ["Ga", 0.6667, 0.8333, 0.1089], ["Ga", 0.5, 0.0, 0.1089], ["Ga", 0.6667, 0.3333, 0.1089], ["Ga", 0.8333, 0.6667, 0.1089], ["Ga", 0.8333, 0.1667, 0.1089], ["N", 0.1667, 0.6667, 0.1223], ["N", 0.3333, 1.0, 0.1223], ["N", 0.1667, 0.1667, 0.1223], ["N", 0.3333, 0.5, 0.1223], ["N", 0.5, 0.8333, 0.1223], ["N", 0.5, 0.3333, 0.1223], ["N", 0.6667, 0.6667, 0.1223], ["N", 0.8333, 1.0, 0.1223], ["N", 0.6667, 0.1667, 0.1223], ["N", 0.8333, 0.5, 0.1223], ["N", 0.0, 0.8333, 0.1223], ["N", 1.0, 0.3333, 0.1223], ["Ga", 0.1667, 0.6667, 0.1633], ["Ga", 0.3333, 1.0, 0.1633], ["Ga", 0.1667, 0.1667, 0.1633], ["Ga", 0.3333, 0.5, 0.1633], ["Ga", 0.5, 0.8333, 0.1633], ["Ga", 0.5, 0.3333, 0.1633], ["Ga", 0.6667, 0.6667, 0.1633], ["Ga", 0.8333, 1.0, 0.1633], ["Ga", 0.6667, 0.1667, 0.1633], ["Ga", 0.8333, 0.5, 0.1633], ["Ga", 0.0, 0.8333, 0.1633], ["Ga", 1.0, 0.3333, 0.1633], ["N", 0.0, 0.5, 0.1767], ["N", 0.1667, 0.8333, 0.1767], ["N", 0.0, 0.0, 0.1767], ["N", 0.1667, 0.3333, 0.1767], ["N", 0.3333, 0.6667, 0.1767], ["N", 0.3333, 0.1667, 0.1767], ["N", 0.5, 0.5, 0.1767], ["N", 0.6667, 0.8333, 0.1767], ["N", 0.5, 0.0, 0.1767], ["N", 0.6667, 0.3333, 0.1767], ["N", 0.8333, 0.6667, 0.1767], ["N", 0.8333, 0.1667, 0.1767], ["Ga", 0.0, 0.5, 0.2177], ["Ga", 0.1667, 0.8333, 0.2177], ["Ga", 0.0, 0.0, 0.2177], ["Ga", 0.1667, 0.3333, 0.2177], ["Ga", 0.3333, 0.6667, 0.2177], ["Ga", 0.3333, 0.1667, 0.2177], ["Ga", 0.5, 0.5, 0.2177], ["Ga", 0.6667, 0.8333, 0.2177], ["Ga", 0.5, 0.0, 0.2177], ["Ga", 0.6667, 0.3333, 0.2177], ["Ga", 0.8333, 0.6667, 0.2177], ["Ga", 0.8333, 0.1667, 0.2177], ["N", 0.1667, 0.6667, 0.2311], ["N", 0.3333, 1.0, 0.2311], ["N", 0.1667, 0.1667, 0.2311], ["N", 0.3333, 0.5, 0.2311], ["N", 0.5, 0.8333, 0.2311], ["N", 0.5, 0.3333, 0.2311], ["N", 0.6667, 0.6667, 0.2311], ["N", 0.8333, 1.0, 0.2311], ["N", 0.6667, 0.1667, 0.2311], ["N", 0.8333, 0.5, 0.2311], ["N", 0.0, 0.8333, 0.2311], ["N", 1.0, 0.3333, 0.2311], ["H", 0.3333, 1.0, 0.2525], ["H", 0.1667, 0.1667, 0.2525], ["H", 0.3333, 0.5, 0.2525], ["H", 0.5, 0.8333, 0.2525], ["H", 0.6667, 0.6667, 0.2525], ["H", 0.6667, 0.1667, 0.2525], ["H", 0.8333, 0.5, 0.2525], ["H", 0.0, 0.8333, 0.2525], ["H", 1.0, 0.3333, 0.2525], ["Ho", 0.2744, 0.6435, 0.7665], ["O", 0.8413, 0.6668, 0.6318], ["O", 0.4245, 0.0035, 0.8583], ["O", 0.39, 0.8357, 0.7414], ["O", 0.4844, 0.1895, 0.9087], ["Ho", 0.0112, 0.1939, 0.6503], ["Ho", 0.951, 0.4911, 0.8861], ["O", 0.9891, 0.4605, 0.9613], ["O", 0.6088, 0.0168, 0.9071], ["O", 0.9113, 0.4848, 0.793], ["O", 0.7001, 0.6522, 0.8473], ["O", 0.4978, 0.0071, 0.9625], ["Ho", 0.4873, 0.4534, 0.8456], ["O", 0.6049, 0.3254, 0.9618], ["O", 0.4931, 0.014, 0.7945], ["Ho", 0.6791, 0.6735, 0.9371], ["Ho", 0.164, 0.7502, 0.7068], ["O", 0.4187, 0.2223, 0.6946], ["O", 0.1474, 0.2203, 0.8299], ["O", 0.8551, 0.1485, 0.6809], ["O", 0.3281, 0.6701, 0.9628], ["O", 0.5684, 0.7934, 0.7986], ["Ho", 0.6565, 0.1911, 0.9384], ["Ho", 0.2336, 0.2908, 0.7856], ["O", 0.8029, 0.6842, 0.7918], ["Ho", 0.3631, 0.0086, 0.6548], ["O", 0.0148, 0.0212, 0.6285], ["Ho", 0.1845, 0.425, 0.71], ["O", 0.4442, 0.4411, 0.8014], ["O", 0.8543, 0.2012, 0.6242], ["O", 0.3744, 0.5454, 0.6779], ["Ho", 0.338, 0.591, 0.8912], ["Ho", 0.1962, 0.0995, 0.7147], ["Ho", 0.8099, 0.7574, 0.7119], ["O", 0.7213, 0.5406, 0.7367], ["Ho", 0.5015, 0.8409, 0.9397], ["O", 0.7014, 0.0279, 0.8498], ["Ho", 0.3435, 0.9707, 0.8983], ["O", 0.3429, 0.3792, 0.8849], ["O", 0.3746, 0.5582, 0.7393], ["Ca", 0.2902, 0.9574, 0.7724], ["O", 0.5149, 0.0233, 0.6257], ["Ca", 0.8714, 0.0793, 0.7201], ["O", 0.0093, 0.698, 0.9098], ["O", 0.9441, 0.6872, 0.6881], ["Ca", 0.5771, 0.6034, 0.7665], ["O", 0.0925, 0.8227, 0.7446], ["O", 0.0774, 0.5497, 0.743], ["Ho", 0.6253, 0.988, 0.7666], ["Ca", 0.6889, 0.0356, 0.6496], ["Ho", 0.4449, 0.8658, 0.8275], ["O", 0.3631, 0.8083, 0.6793], ["Ho", 0.9527, 0.8002, 0.8736], ["O", 0.1958, 0.9412, 0.6858], ["Ho", 0.633, 0.1835, 0.8686], ["O", 0.3386, 0.1654, 0.6301], ["O", 0.9144, 0.9577, 0.8506], ["O", 0.9731, 0.1523, 0.8966], ["O", 0.2014, 0.3685, 0.6292], ["O", 0.1731, 0.3082, 0.9595], ["Ho", 0.9385, 0.3262, 0.766], ["O", 0.6156, 0.3568, 0.8472], ["Ho", 0.1116, 0.555, 0.8254], ["Ho", 0.6255, 0.3112, 0.7168], ["Ho", 0.2451, 0.6035, 0.6487], ["O", 0.8435, 0.1137, 0.7902], ["Ho", 0.0057, 0.2904, 0.9349], ["O", 0.4999, 0.5008, 0.9592], ["Ho", 0.5998, 0.6785, 0.6425], ["O", 0.9727, 0.6363, 0.8499], ["O", 0.5188, 0.4713, 0.6262], ["O", 0.6823, 0.8434, 0.7386], ["Ho", 0.145, 0.6485, 0.9407], ["O", 0.9707, 0.9622, 0.702], ["O", 0.7907, 0.3089, 0.9031], ["O", 0.1443, 0.4369, 0.7928], ["O", 0.421, 0.6852, 0.6219], ["O", 0.7304, 0.2008, 0.7427], ["Ho", 0.4074, 0.2949, 0.9382], ["O", 0.8207, 0.1588, 0.9604], ["Ho", 0.0138, 0.8602, 0.6545], ["O", 0.0963, 0.5354, 0.6849], ["Ho", 0.0375, 0.8864, 0.9382], ["O", 0.8522, 0.8355, 0.9094], ["Ho", 0.3658, 0.3365, 0.6578], ["O", 0.1762, 0.2527, 0.686], ["O", 0.3199, 0.7696, 0.9101], ["Ho", 0.1501, 0.1707, 0.8739], ["O", 0.1552, 0.8225, 0.963], ["O", 0.0376, 0.5227, 0.6271], ["O", 0.2677, 0.1136, 0.9609], ["O", 0.6639, 0.7582, 0.6838], ["O", 0.1804, 0.8453, 0.6302], ["Ho", 0.7893, 0.5233, 0.8237], ["Ho", 0.9263, 0.6291, 0.7598], ["O", 0.3138, 0.6367, 0.8494], ["Ho", 0.8954, 0.5079, 0.6604], ["O", 0.149, 0.9857, 0.8934], ["Ho", 0.759, 0.8231, 0.8172], ["O", 0.2697, 0.1479, 0.7595], ["O", 0.56, 0.7271, 0.9058], ["O", 0.8619, 0.7253, 0.963], ["O", 0.1192, 0.4825, 0.9072], ["O", 0.9283, 0.3628, 0.8474], ["O", 0.7124, 0.8774, 0.6246], ["Ho", 0.7575, 0.9564, 0.8894], ["O", 0.6633, 0.8228, 0.9624], ["Ho", 0.9172, 0.1699, 0.8321], ["Ho", 0.4847, 0.7423, 0.7077], ["O", 0.2395, 0.751, 0.8021], ["O", 0.0732, 0.2636, 0.7431], ["O", 0.717, 0.3492, 0.6793]]}, "structure_after_r2scan": {"lattice_angstrom": [[9.567, 5.524, 0.0], [-9.567, 5.524, 0.0], [0.0, 0.0, 47.714]], "sites_fractional": [["Ga", 0.0087, 0.5051, 0.5897], ["Ga", 0.1757, 0.8333, 0.5894], ["Ga", 0.0053, 0.0001, 0.5887], ["Ga", 0.1703, 0.3338, 0.5889], ["Ga", 0.3514, 0.6704, 0.5857], ["Ga", 0.3334, 0.1641, 0.5912], ["Ga", 0.5001, 0.4971, 0.5871], ["Ga", 0.6751, 0.8524, 0.5884], ["Ga", 0.5009, 0.0036, 0.5885], ["Ga", 0.6689, 0.3342, 0.5815], ["Ga", 0.8277, 0.6697, 0.5895], ["Ga", 0.843, 0.176, 0.5896], ["N", 0.1772, 0.6688, 0.5752], ["N", 0.3344, 0.0024, 0.5749], ["N", 0.1713, 0.1675, 0.5753], ["N", 0.3349, 0.4955, 0.5735], ["N", 0.5084, 0.8446, 0.5733], ["N", 0.4996, 0.3293, 0.5743], ["N", 0.6644, 0.6734, 0.5751], ["N", 0.8445, 0.0108, 0.5746], ["N", 0.6729, 0.169, 0.5748], ["N", 0.8374, 0.5046, 0.576], ["N", 0.0035, 0.8303, 0.5759], ["N", 0.0067, 0.3399, 0.575], ["Ga", 0.1682, 0.6674, 0.5342], ["Ga", 0.333, 0.0005, 0.5343], ["Ga", 0.1674, 0.1668, 0.5345], ["Ga", 0.3325, 0.4985, 0.5333], ["Ga", 0.5016, 0.8352, 0.5332], ["Ga", 0.4975, 0.3319, 0.5332], ["Ga", 0.6663, 0.6682, 0.5342], ["Ga", 0.8352, 0.0016, 0.534], ["Ga", 0.6675, 0.1647, 0.5333], ["Ga", 0.836, 0.5027, 0.5337], ["Ga", 0.001, 0.8334, 0.5346], ["Ga", 0.0013, 0.3342, 0.5343], ["N", 0.0, 0.5, 0.5202], ["N", 0.1667, 0.8333, 0.5202], ["N", 0.0, 0.0, 0.5202], ["N", 0.1667, 0.3333, 0.5202], ["N", 0.3333, 0.6667, 0.5202], ["N", 0.3333, 0.1667, 0.5202], ["N", 0.5, 0.5, 0.5202], ["N", 0.6667, 0.8333, 0.5202], ["N", 0.5, 0.0, 0.5202], ["N", 0.6667, 0.3333, 0.5202], ["N", 0.8333, 0.6667, 0.5202], ["N", 0.8333, 0.1667, 0.5202], ["Ga", 0.0, 0.5, 0.4792], ["Ga", 0.1667, 0.8333, 0.4792], ["Ga", 0.0, 0.0, 0.4792], ["Ga", 0.1667, 0.3333, 0.4792], ["Ga", 0.3333, 0.6667, 0.4792], ["Ga", 0.3333, 0.1667, 0.4792], ["Ga", 0.5, 0.5, 0.4792], ["Ga", 0.6667, 0.8333, 0.4792], ["Ga", 0.5, 0.0, 0.4792], ["Ga", 0.6667, 0.3333, 0.4792], ["Ga", 0.8333, 0.6667, 0.4792], ["Ga", 0.8333, 0.1667, 0.4792], ["N", 0.1667, 0.6667, 0.4658], ["N", 0.3333, 1.0, 0.4658], ["N", 0.1667, 0.1667, 0.4658], ["N", 0.3333, 0.5, 0.4658], ["N", 0.5, 0.8333, 0.4658], ["N", 0.5, 0.3333, 0.4658], ["N", 0.6667, 0.6667, 0.4658], ["N", 0.8333, 1.0, 0.4658], ["N", 0.6667, 0.1667, 0.4658], ["N", 0.8333, 0.5, 0.4658], ["N", 0.0, 0.8333, 0.4658], ["N", 1.0, 0.3333, 0.4658], ["Ga", 0.1667, 0.6667, 0.4247], ["Ga", 0.3333, 1.0, 0.4247], ["Ga", 0.1667, 0.1667, 0.4247], ["Ga", 0.3333, 0.5, 0.4247], ["Ga", 0.5, 0.8333, 0.4247], ["Ga", 0.5, 0.3333, 0.4247], ["Ga", 0.6667, 0.6667, 0.4247], ["Ga", 0.8333, 1.0, 0.4247], ["Ga", 0.6667, 0.1667, 0.4247], ["Ga", 0.8333, 0.5, 0.4247], ["Ga", 0.0, 0.8333, 0.4247], ["Ga", 1.0, 0.3333, 0.4247], ["N", 0.0, 0.5, 0.4113], ["N", 0.1667, 0.8333, 0.4113], ["N", 0.0, 0.0, 0.4113], ["N", 0.1667, 0.3333, 0.4113], ["N", 0.3333, 0.6667, 0.4113], ["N", 0.3333, 0.1667, 0.4113], ["N", 0.5, 0.5, 0.4113], ["N", 0.6667, 0.8333, 0.4113], ["N", 0.5, 0.0, 0.4113], ["N", 0.6667, 0.3333, 0.4113], ["N", 0.8333, 0.6667, 0.4113], ["N", 0.8333, 0.1667, 0.4113], ["Ga", 0.0, 0.5, 0.3703], ["Ga", 0.1667, 0.8333, 0.3703], ["Ga", 0.0, 0.0, 0.3703], ["Ga", 0.1667, 0.3333, 0.3703], ["Ga", 0.3333, 0.6667, 0.3703], ["Ga", 0.3333, 0.1667, 0.3703], ["Ga", 0.5, 0.5, 0.3703], ["Ga", 0.6667, 0.8333, 0.3703], ["Ga", 0.5, 0.0, 0.3703], ["Ga", 0.6667, 0.3333, 0.3703], ["Ga", 0.8333, 0.6667, 0.3703], ["Ga", 0.8333, 0.1667, 0.3703], ["N", 0.1667, 0.6667, 0.3569], ["N", 0.3333, 1.0, 0.3569], ["N", 0.1667, 0.1667, 0.3569], ["N", 0.3333, 0.5, 0.3569], ["N", 0.5, 0.8333, 0.3569], ["N", 0.5, 0.3333, 0.3569], ["N", 0.6667, 0.6667, 0.3569], ["N", 0.8333, 1.0, 0.3569], ["N", 0.6667, 0.1667, 0.3569], ["N", 0.8333, 0.5, 0.3569], ["N", 0.0, 0.8333, 0.3569], ["N", 1.0, 0.3333, 0.3569], ["H", 0.3333, 1.0, 0.3355], ["H", 0.1667, 0.1667, 0.3355], ["H", 0.3333, 0.5, 0.3355], ["H", 0.5, 0.8333, 0.3355], ["H", 0.6667, 0.6667, 0.3355], ["H", 0.6667, 0.1667, 0.3355], ["H", 0.8333, 0.5, 0.3355], ["H", 0.0, 0.8333, 0.3355], ["H", 1.0, 0.3333, 0.3355], ["Ga", 0.9906, 0.4875, 0.9988], ["Ga", 0.1653, 0.8288, 0.0002], ["Ga", 0.9961, 0.9987, 0.0084], ["Ga", 0.1647, 0.3287, 0.9977], ["Ga", 0.3278, 0.6615, 0.0003], ["Ga", 0.3186, 0.1514, 0.9993], ["Ga", 0.493, 0.4952, 0.9982], ["Ga", 0.6607, 0.8271, 0.9998], ["Ga", 0.4952, 0.9979, 0.0], ["Ga", 0.6517, 0.33, 0.9989], ["Ga", 0.8315, 0.6671, 0.9992], ["Ga", 0.8273, 0.1644, 0.9986], ["N", 0.1575, 0.6583, 0.0132], ["N", 0.3284, 0.9937, 0.0141], ["N", 0.1624, 0.1649, 0.0146], ["N", 0.3286, 0.4952, 0.0128], ["N", 0.4965, 0.8307, 0.0135], ["N", 0.4849, 0.3255, 0.0131], ["N", 0.662, 0.6611, 0.0129], ["N", 0.8265, 0.9964, 0.0131], ["N", 0.663, 0.1675, 0.0129], ["N", 0.826, 0.4962, 0.0116], ["N", 0.9985, 0.8315, 0.0141], ["N", 0.9968, 0.3257, 0.013], ["Ga", 0.1654, 0.665, 0.054], ["Ga", 0.3332, 0.9996, 0.0545], ["Ga", 0.1689, 0.1694, 0.0553], ["Ga", 0.333, 0.4992, 0.0537], ["Ga", 0.4991, 0.8331, 0.0541], ["Ga", 0.498, 0.3328, 0.0538], ["Ga", 0.6655, 0.6652, 0.0539], ["Ga", 0.8301, 0.0, 0.055], ["Ga", 0.6662, 0.1673, 0.0538], ["Ga", 0.8324, 0.499, 0.0534], ["Ga", 0.0001, 0.8311, 0.0553], ["Ga", 0.0003, 0.3326, 0.0537], ["N", 0.0, 0.5, 0.0678], ["N", 0.1667, 0.8333, 0.0678], ["N", 0.0, 0.0, 0.0678], ["N", 0.1667, 0.3333, 0.0678], ["N", 0.3333, 0.6667, 0.0678], ["N", 0.3333, 0.1667, 0.0678], ["N", 0.5, 0.5, 0.0678], ["N", 0.6667, 0.8333, 0.0678], ["N", 0.5, 0.0, 0.0678], ["N", 0.6667, 0.3333, 0.0678], ["N", 0.8333, 0.6667, 0.0678], ["N", 0.8333, 0.1667, 0.0678], ["Ga", 0.0, 0.5, 0.1089], ["Ga", 0.1667, 0.8333, 0.1089], ["Ga", 0.0, 0.0, 0.1089], ["Ga", 0.1667, 0.3333, 0.1089], ["Ga", 0.3333, 0.6667, 0.1089], ["Ga", 0.3333, 0.1667, 0.1089], ["Ga", 0.5, 0.5, 0.1089], ["Ga", 0.6667, 0.8333, 0.1089], ["Ga", 0.5, 0.0, 0.1089], ["Ga", 0.6667, 0.3333, 0.1089], ["Ga", 0.8333, 0.6667, 0.1089], ["Ga", 0.8333, 0.1667, 0.1089], ["N", 0.1667, 0.6667, 0.1223], ["N", 0.3333, 1.0, 0.1223], ["N", 0.1667, 0.1667, 0.1223], ["N", 0.3333, 0.5, 0.1223], ["N", 0.5, 0.8333, 0.1223], ["N", 0.5, 0.3333, 0.1223], ["N", 0.6667, 0.6667, 0.1223], ["N", 0.8333, 1.0, 0.1223], ["N", 0.6667, 0.1667, 0.1223], ["N", 0.8333, 0.5, 0.1223], ["N", 0.0, 0.8333, 0.1223], ["N", 1.0, 0.3333, 0.1223], ["Ga", 0.1667, 0.6667, 0.1633], ["Ga", 0.3333, 1.0, 0.1633], ["Ga", 0.1667, 0.1667, 0.1633], ["Ga", 0.3333, 0.5, 0.1633], ["Ga", 0.5, 0.8333, 0.1633], ["Ga", 0.5, 0.3333, 0.1633], ["Ga", 0.6667, 0.6667, 0.1633], ["Ga", 0.8333, 1.0, 0.1633], ["Ga", 0.6667, 0.1667, 0.1633], ["Ga", 0.8333, 0.5, 0.1633], ["Ga", 0.0, 0.8333, 0.1633], ["Ga", 1.0, 0.3333, 0.1633], ["N", 0.0, 0.5, 0.1767], ["N", 0.1667, 0.8333, 0.1767], ["N", 0.0, 0.0, 0.1767], ["N", 0.1667, 0.3333, 0.1767], ["N", 0.3333, 0.6667, 0.1767], ["N", 0.3333, 0.1667, 0.1767], ["N", 0.5, 0.5, 0.1767], ["N", 0.6667, 0.8333, 0.1767], ["N", 0.5, 0.0, 0.1767], ["N", 0.6667, 0.3333, 0.1767], ["N", 0.8333, 0.6667, 0.1767], ["N", 0.8333, 0.1667, 0.1767], ["Ga", 0.0, 0.5, 0.2177], ["Ga", 0.1667, 0.8333, 0.2177], ["Ga", 0.0, 0.0, 0.2177], ["Ga", 0.1667, 0.3333, 0.2177], ["Ga", 0.3333, 0.6667, 0.2177], ["Ga", 0.3333, 0.1667, 0.2177], ["Ga", 0.5, 0.5, 0.2177], ["Ga", 0.6667, 0.8333, 0.2177], ["Ga", 0.5, 0.0, 0.2177], ["Ga", 0.6667, 0.3333, 0.2177], ["Ga", 0.8333, 0.6667, 0.2177], ["Ga", 0.8333, 0.1667, 0.2177], ["N", 0.1667, 0.6667, 0.2311], ["N", 0.3333, 1.0, 0.2311], ["N", 0.1667, 0.1667, 0.2311], ["N", 0.3333, 0.5, 0.2311], ["N", 0.5, 0.8333, 0.2311], ["N", 0.5, 0.3333, 0.2311], ["N", 0.6667, 0.6667, 0.2311], ["N", 0.8333, 1.0, 0.2311], ["N", 0.6667, 0.1667, 0.2311], ["N", 0.8333, 0.5, 0.2311], ["N", 0.0, 0.8333, 0.2311], ["N", 1.0, 0.3333, 0.2311], ["H", 0.3333, 1.0, 0.2525], ["H", 0.1667, 0.1667, 0.2525], ["H", 0.3333, 0.5, 0.2525], ["H", 0.5, 0.8333, 0.2525], ["H", 0.6667, 0.6667, 0.2525], ["H", 0.6667, 0.1667, 0.2525], ["H", 0.8333, 0.5, 0.2525], ["H", 0.0, 0.8333, 0.2525], ["H", 1.0, 0.3333, 0.2525], ["Ho", 0.2325, 0.6122, 0.7638], ["O", 0.8034, 0.6793, 0.6274], ["O", 0.4009, 0.9857, 0.8579], ["O", 0.3005, 0.7902, 0.7371], ["O", 0.4688, 0.1737, 0.9083], ["Ho", 0.0004, 0.1505, 0.6515], ["Ho", 0.9435, 0.4816, 0.8852], ["O", 0.9874, 0.4575, 0.9606], ["O", 0.5993, 0.0109, 0.9067], ["O", 0.8714, 0.4609, 0.7941], ["O", 0.6105, 0.5892, 0.8412], ["O", 0.4956, 0.0013, 0.9619], ["Ho", 0.4263, 0.3877, 0.8393], ["O", 0.5997, 0.3136, 0.9615], ["O", 0.4501, 0.9954, 0.7901], ["Ho", 0.6665, 0.6677, 0.9364], ["Ho", 0.1185, 0.7199, 0.7079], ["O", 0.3926, 0.1639, 0.697], ["O", 0.1218, 0.1932, 0.8303], ["O", 0.9292, 0.2458, 0.6843], ["O", 0.3235, 0.6666, 0.9623], ["O", 0.5407, 0.7981, 0.7992], ["Ho", 0.6533, 0.1826, 0.9377], ["Ho", 0.1753, 0.2475, 0.7822], ["O", 0.7492, 0.6465, 0.7904], ["Ho", 0.3546, 0.0122, 0.6579], ["O", 0.0107, 0.9903, 0.6273], ["Ho", 0.1499, 0.393, 0.7047], ["O", 0.3886, 0.3893, 0.7946], ["O", 0.856, 0.2038, 0.628], ["O", 0.3371, 0.5305, 0.6757], ["Ho", 0.3277, 0.588, 0.8875], ["Ho", 0.1644, 0.0665, 0.711], ["Ho", 0.8143, 0.7393, 0.7063], ["O", 0.6875, 0.5011, 0.7337], ["Ho", 0.4924, 0.8343, 0.9386], ["O", 0.691, 0.0325, 0.8513], ["Ho", 0.324, 0.9574, 0.898], ["O", 0.3172, 0.3725, 0.8803], ["O", 0.3474, 0.5435, 0.7373], ["Ca", 0.2507, 0.9267, 0.7685], ["O", 0.501, 0.0266, 0.626], ["Ca", 0.8456, 0.0789, 0.7174], ["O", 0.0196, 0.7035, 0.9082], ["O", 0.9075, 0.6403, 0.6823], ["Ca", 0.5265, 0.5351, 0.7615], ["O", 0.0014, 0.7862, 0.7374], ["O", 0.0285, 0.5303, 0.7431], ["Ho", 0.6151, 0.9886, 0.7687], ["Ca", 0.6689, 0.0539, 0.6512], ["Ho", 0.3981, 0.8493, 0.824], ["O", 0.3747, 0.821, 0.6767], ["Ho", 0.9536, 0.8012, 0.8731], ["O", 0.1586, 0.9047, 0.6834], ["Ho", 0.6109, 0.1668, 0.8694], ["O", 0.3322, 0.1628, 0.6301], ["O", 0.863, 0.9141, 0.8494], ["O", 0.9526, 0.1389, 0.8971], ["O", 0.1725, 0.3215, 0.628], ["O", 0.1655, 0.3025, 0.9597], ["Ho", 0.9109, 0.316, 0.7653], ["O", 0.5763, 0.317, 0.8434], ["Ho", 0.0748, 0.5378, 0.8232], ["Ho", 0.6023, 0.2753, 0.714], ["Ho", 0.2464, 0.6409, 0.649], ["O", 0.8244, 0.1137, 0.79], ["Ho", 0.0036, 0.2889, 0.9354], ["O", 0.4977, 0.4936, 0.959], ["Ho", 0.6047, 0.6832, 0.642], ["O", 0.9292, 0.6151, 0.8501], ["O", 0.5066, 0.474, 0.625], ["O", 0.6402, 0.877, 0.7332], ["Ho", 0.1434, 0.6425, 0.9397], ["O", 0.9335, 0.958, 0.6934], ["O", 0.7702, 0.3127, 0.9016], ["O", 0.1095, 0.4165, 0.792], ["O", 0.4085, 0.67, 0.6218], ["O", 0.7101, 0.189, 0.7413], ["Ho", 0.4096, 0.2847, 0.9396], ["O", 0.818, 0.1596, 0.96], ["Ho", 0.002, 0.8119, 0.648], ["O", 0.0972, 0.5402, 0.685], ["Ho", 0.0231, 0.8674, 0.9371], ["O", 0.8406, 0.8178, 0.9075], ["Ho", 0.3448, 0.3419, 0.6533], ["O", 0.174, 0.2302, 0.6842], ["O", 0.3144, 0.7618, 0.909], ["Ho", 0.1325, 0.1689, 0.8753], ["O", 0.1487, 0.8149, 0.9619], ["O", 0.0244, 0.5257, 0.628], ["O", 0.2668, 0.1112, 0.9619], ["O", 0.6286, 0.707, 0.6862], ["O", 0.1887, 0.8289, 0.6287], ["Ho", 0.746, 0.4979, 0.8244], ["Ho", 0.8733, 0.5959, 0.7599], ["O", 0.2727, 0.634, 0.848], ["Ho", 0.8945, 0.4178, 0.6639], ["O", 0.1376, 0.985, 0.892], ["Ho", 0.702, 0.776, 0.8179], ["O", 0.2069, 0.1026, 0.7567], ["O", 0.5504, 0.7222, 0.9046], ["O", 0.8505, 0.7146, 0.9617], ["O", 0.1133, 0.4756, 0.9065], ["O", 0.925, 0.3521, 0.8482], ["O", 0.694, 0.8911, 0.6265], ["Ho", 0.7414, 0.9432, 0.8886], ["O", 0.6566, 0.8192, 0.9612], ["Ho", 0.894, 0.1531, 0.8322], ["Ho", 0.458, 0.727, 0.7066], ["O", 0.2, 0.7317, 0.7984], ["O", 0.0451, 0.251, 0.7426], ["O", 0.6801, 0.2629, 0.6759]]}, "definitions": "The barrier for holes is the channel's valence edge less the insulator's, and that for electrons is the insulator's conduction edge less the channel's. By our own rule, the glass's valence edge passes over one filled level for every 20 anions, which in oxides usually puts it 0.2 to 0.7 eV under the highest, and with nitrogen can put it further. Its conduction edge passes over up to as many empty levels that are spread over fewer than ten atoms.", "run_times": ["r²SCAN and HSE06 on the channel's crystal in our DFT code (4 atoms): 11 s on 16 vCPUs (Intel Xeon).", "melt, quench and vibrations of the glass with PET-MAD, 6 runs (98 atoms): 780 to 1,859 s each on 4 vCPUs (AMD EPYC, Intel Xeon).", "r²SCAN relaxation of the glass in our DFT code, 6 runs (98 atoms): 123 to 684 s each on 16 vCPUs (AMD EPYC).", "levels of the glass in our DFT code, once with HSE06 and twice with dielectric-dependent PBE0, 6 runs (98 atoms): 219 to 588 s each on 16 vCPUs (AMD EPYC, Intel Xeon).", "melt and quench of the insulator on the channel with PET-MAD, 10 runs (280 atoms): 613 to 1,698 s each on 16 vCPUs (AMD EPYC, Intel Xeon).", "r²SCAN relaxation of the stack in our DFT code, 10 runs (370 atoms): 505 to 1,003 s each on 16 vCPUs (AMD EPYC, Intel Xeon)."]}